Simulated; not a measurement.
{"series": "cyclo[CCH(O)CHCHCHCH]* + O* → cyclo[CCCH(O)CHCHCH]* + OH*, on the clean faces of conductors", "what_changes": "the face", "about": "These values are gathered from the members' own records, and the series may have further members that aren't given here. A pair of members is compared in the methods that have both. The methods disagree on it if two put it in opposite orders, each by more than any stated margin, and it's otherwise too close to tell if one is within that margin. Signs are counted likewise. A percentage is null where the mean size is within the margin. Agreement between methods doesn't show that they're right.", "quantities": [{"quantity": "the reaction's energy, in eV", "methods_and_checks": ["Plane-wave PAW DFT. rev-vdW-DF2 made the structures and vibrations, from starts that learned potentials proposed, and r²SCAN+rVV10, optB88-vdW and RPBE are single points on those structures. optB88-vdW is close kin to rev-vdW-DF2, so their agreement shows little, and RPBE has no dispersion, so it binds large fragments too weakly. A star marks what is adsorbed. Each fragment is alone in its cell on a clean face, where a film that grows is crowded and rough. Energies are electronic, with no zero-point energy unless they say so. Against 9 binding energies of H, O and small molecules on Ru, Rh and Ir, derived from measurements, the mean absolute error was 0.33 eV (29% of the mean size) in rev-vdW-DF2, 0.49 (43%) in r²SCAN+rVV10, 0.33 (29%) in optB88-vdW and 0.29 (25%) in RPBE. In rev-vdW-DF2, all of them were too strong. RPBE's error is mostly that of NH₃ and two alkanes, which it binds too weakly or not at all. In rev-vdW-DF2, 7 differences between them of over 0.2 eV (0.61 on average) were 25% off, and 100% had the right sign. So rev-vdW-DF2 missed our pass mark (0.2 eV and 25%, with differences under 50% off and 85% right in sign). Trends between faces are barely tested. No measured case had a halogen, a precursor or a large ligand, or was on Mo or a compound."], "members": [{"member": "Rh(211)", "rev-vdW-DF2": -0.22, "r²SCAN+rVV10": -0.29, "optB88-vdW": -0.17, "RPBE": -0.31}, {"member": "Ru(10-11)", "rev-vdW-DF2": 0.55, "r²SCAN+rVV10": 0.52, "optB88-vdW": 0.57, "RPBE": 0.6}], "agreement": {"margin": 0.05, "all methods but RPBE": {"on_each_member's_sign": {"agree": 2, "disagree": 0}, "on_each_pair's_order": {"agree": 1, "disagree": 0}}, "all methods": {"on_each_member's_sign": {"agree": 2, "disagree": 0}, "on_each_pair's_order": {"agree": 1, "disagree": 0}}, "r²SCAN+rVV10 against rev-vdW-DF2": {"on_each_member's_sign": {"agree": 2, "disagree": 0}, "on_each_pair's_order": {"agree": 1, "disagree": 0}, "mean_difference": -0.05, "mean_absolute_difference_as_percent_of_the_mean_size": 13.0, "mean_absolute_difference_in_changes_between_members_as_percent_of_their_mean_size": 5.2}, "optB88-vdW against rev-vdW-DF2": {"on_each_member's_sign": {"agree": 2, "disagree": 0}, "on_each_pair's_order": {"agree": 1, "disagree": 0}, "mean_difference": 0.035, "mean_absolute_difference_as_percent_of_the_mean_size": 9.1, "mean_absolute_difference_in_changes_between_members_as_percent_of_their_mean_size": 3.9}, "RPBE against rev-vdW-DF2": {"on_each_member's_sign": {"agree": 2, "disagree": 0}, "on_each_pair's_order": {"agree": 1, "disagree": 0}, "mean_difference": -0.02, "mean_absolute_difference_as_percent_of_the_mean_size": 18.2, "mean_absolute_difference_in_changes_between_members_as_percent_of_their_mean_size": 18.2}}}, {"quantity": "the barrier, as the rise from the reactants to the highest of them, the top and the products, in eV", "methods_and_checks": ["Plane-wave PAW DFT. rev-vdW-DF2 made the structures and vibrations, from starts that learned potentials proposed, and r²SCAN+rVV10, optB88-vdW and RPBE are single points on those structures. optB88-vdW is close kin to rev-vdW-DF2, so their agreement shows little, and RPBE has no dispersion, so it binds large fragments too weakly. A star marks what is adsorbed. Each fragment is alone in its cell on a clean face, where a film that grows is crowded and rough. Energies are electronic, with no zero-point energy unless they say so. Against 15 barriers of small molecules on Ru, Rh, Ir and NiAl, derived from measurements (three are those of functionals that match molecular beams, one of them RPBE), the mean absolute error was 0.41 eV (46% of the mean size) in rev-vdW-DF2, 0.50 (55%) in r²SCAN+rVV10, 0.35 (39%) in optB88-vdW and 0.16 (18%) in RPBE. On average rev-vdW-DF2 put the 7 from the gas 0.56 eV (77%) too low, the 5 splittings on the surface 0.29 eV (31%) too low and the 3 recombinations 0.28 eV (22%) too high. In rev-vdW-DF2, 29 differences between them of over 0.2 eV (0.87 on average) were 58% off, and 86% had the right sign. So rev-vdW-DF2 missed our pass mark (0.2 eV and 25%, with differences under 50% off and 85% right in sign). RPBE met it. Trends between faces are barely tested. No measured case had a halogen, a precursor or a large ligand, or was on Mo or a silicide."], "members": [{"member": "Rh(211)", "rev-vdW-DF2": 1.14, "r²SCAN+rVV10": 1.25, "optB88-vdW": 1.14, "RPBE": 1.08}, {"member": "Ru(10-11)", "rev-vdW-DF2": 1.55, "r²SCAN+rVV10": 1.63, "optB88-vdW": 1.59, "RPBE": 1.58}], "agreement": {"margin": 0.05, "all methods but RPBE": {"on_each_member's_sign": {"agree": 2, "disagree": 0}, "on_each_pair's_order": {"agree": 1, "disagree": 0}}, "all methods": {"on_each_member's_sign": {"agree": 2, "disagree": 0}, "on_each_pair's_order": {"agree": 1, "disagree": 0}}, "r²SCAN+rVV10 against rev-vdW-DF2": {"on_each_member's_sign": {"agree": 2, "disagree": 0}, "on_each_pair's_order": {"agree": 1, "disagree": 0}, "mean_difference": 0.095, "mean_absolute_difference_as_percent_of_the_mean_size": 7.1, "mean_absolute_difference_in_changes_between_members_as_percent_of_their_mean_size": 7.3}, "optB88-vdW against rev-vdW-DF2": {"on_each_member's_sign": {"agree": 2, "disagree": 0}, "on_each_pair's_order": {"agree": 1, "disagree": 0}, "mean_difference": 0.02, "mean_absolute_difference_as_percent_of_the_mean_size": 1.5, "mean_absolute_difference_in_changes_between_members_as_percent_of_their_mean_size": 9.8}, "RPBE against rev-vdW-DF2": {"on_each_member's_sign": {"agree": 2, "disagree": 0}, "on_each_pair's_order": {"agree": 1, "disagree": 0}, "mean_difference": -0.015, "mean_absolute_difference_as_percent_of_the_mean_size": 3.3, "mean_absolute_difference_in_changes_between_members_as_percent_of_their_mean_size": 22.0}}}]}